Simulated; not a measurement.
{"formula": "Cu2GaAlO4", "space_group": "P-3m1", "property": "point defect", "of": {"defect": "O vacancy", "site": ["O", "2d", "1/3", "2/3", 0.0905]}, "method": {"name": "DD-RSH-CAM supercell at one k-point, with the atoms held where r²SCAN left them after a search in PBEsol, and corrected for its size", "program": "VASP 6.6.1, with our DFT code for the band gap and the permittivities, and pydefect 0.10.1 for the correction", "known_error": "Seven anion vacancies' levels were 0.2 eV from measured ones on average."}, "notes": ["The remaining notes are on the crystal's structure and ground state.", "r²SCAN binds monovalent Cu in oxides too weakly against divalent Cu and the metal, by about 0.1 eV for each Cu atom in our test against measurement. So it makes Cu₂O unstable against CuO and Cu, though the real one is stable.", "r²SCAN puts Cu's and Ag's filled d levels too high, so such a compound's gap is typically 0.8 to 1.5 eV too narrow, and can close."], "caution": "Some of these results are doubtful; see the notes after them.", "values": {"host_band_gap_eV": 3.69, "stable_charges": null, "transition_levels": [{"charges": "+2/0", "above_valence_band_eV": null, "below_conduction_band_eV": null}]}, "structure": {"cell": {"a": 2.905, "c": 11.375}, "sites": [["Cu", "2d", "1/3", "2/3", 0.2534], ["Ga", "1a", 0, 0, 0], ["Al", "1b", 0, 0, 0.5], ["O", "2d", "1/3", "2/3", 0.0905], ["O", "2d", "1/3", "2/3", 0.4167]], "relaxed_in": "r²SCAN", "starting_structure": "a calculated one from the Open Quantum Materials Database"}, "ground_state": {"method": "r²SCAN", "program": "our DFT code", "energy_above_hull_meV_per_atom": 10, "magnetic_order": "none"}, "notes_on_the_results": {"notes": ["Charges from +2 to 0 were calculated, in a supercell of 96 atoms whose images lie 10.1 Å apart. There, at one mean-value k-point, away from Γ, VASP relaxed eight defect structures with PBEsol, and then, with r²SCAN, the best at each charge that the defect held. A relaxation stops, often at its first step in the second functional, once it is predicted to gain under 4 meV more in the first or 8 meV in the second, and that gain is counted. One that runs out of steps may have up to 50 meV left. The size correction (after Kumagai and Oba) uses a static permittivity of 6.8 to 10.7 by axis. Of two sites it is on the one that is lowest at a charge of +2, by 0.42 eV in PBEsol. Its other charges were started only there, and on another site its levels may differ.", "VASP then ran DD-RSH-CAM on two of the defect's structures and on the perfect cell, with the atoms held. Those are the states that were stable in r²SCAN or might become so, and the hybrid hasn't tested any other charge. The valence-band top is the perfect cell's highest level, moved by r²SCAN's step from its k-point to the true top, and the gap of 3.7 eV is DD-RSH-CAM's by our DFT code. DD-RSH-CAM's share of exact exchange falls from 100% at short range to 19% at long range, which is the inverse of the crystal's electronic permittivity, and is half way between at 0.3 Å. In our tests DD-RSH-CAM gives Cu₂O its measured gap, but makes those of CuCl, CuBr and CuI 0.5 to 0.8 eV too wide.", "As the Fermi level rises through the gap, the defect's charge seems to go from +2 to 0. (+2/0) isn't settled: at a charge of +1, not every starting structure settled in the search for a distortion that traps its electron. Whatever that state's energy, the charges +2 and 0 cross 0.91 eV above the valence-band top and 2.78 eV below the conduction-band bottom. The charge of 0 may not be stable at all, since the state at a charge of +1 may lie lower. No negative state was found to be stable in the gap.", "Counting from the valence-band top, the study from r²SCAN's energies, in HSE06's gap of 2.9 eV, has (+2/0) unsettled at 0.50 eV.", "At a charge of +2, its nearest Cu (at first 1.85 Å away) moves about 0.05 Å inwards, and its 3 nearest Ga (at first 1.97 Å away) move about 0.15 Å outwards. At a charge of 0, its nearest Cu (at first 1.85 Å away) moves about 0.3 Å inwards, and its 3 nearest Ga (at first 1.97 Å away) move about 0.1 Å inwards.", "At a charge of +2, DD-RSH-CAM leaves a force of 1.0 eV/Å, net of any in the perfect cell, on an atom, so that state might gain up to some tenths of an eV by relaxing.", "No run was made at a negative charge, since the search stops where PBEsol shows no level of the defect's own for more electrons, so such a state isn't ruled out. Not every starting structure settled in the search for a distortion that traps an electron at a charge of +2, so a lower state at a charge of +1 may have been missed."]}, "run_times": {"this_property": ["Our DFT code, r²SCAN DFPT permittivity and Born charges with their ground state (8 atoms, 225 k-points, further k-points of its own for the field's response): 12 s on 16 vCPUs (AMD EPYC).", "Our DFT code, RPA@r²SCAN dielectric matrix at one q-point with its ground state (8 atoms, 9 k-points, 746 empty bands, 150 eV screening cutoff): 8 s on 4 vCPUs (AMD EPYC).", "Our DFT code, DD-RSH-CAM single point (8 atoms, 128 k-points): 19 s on 16 vCPUs (AMD EPYC).", "Our DFT code, DD-RSH-CAM's screened stand-in single point with band energies (8 atoms, 128 k-points, bands at 3 k-points): 41 s on 16 vCPUs (AMD EPYC).", "Our DFT code, r²SCAN single point (8 atoms, 128 k-points): 5 s on 4 vCPUs (AMD EPYC).", "Our DFT code, HSE06 single point with band energies (8 atoms, 128 k-points, bands at 3 k-points): 24 s on 16 vCPUs (AMD EPYC).", "Our DFT code, r²SCAN single point with band energies (8 atoms, 300 k-points, bands at 4 k-points): 7 s on 4 vCPUs (AMD EPYC).", "Our DFT code, r²SCAN DFPT Γ-point phonons, permittivity and Born charges with their ground state (8 atoms, 225 k-points, further k-points of its own for the field's response): 20 s on 16 vCPUs (AMD EPYC).", "pydefect, finite-size charge corrections, 7 runs: 2 to 3 s each on 4 vCPUs (AMD EPYC), summing to 20 s.", "Its runs, timed or not, include those on the perfect crystal, and the semilocal search for the defect's structures."]}}